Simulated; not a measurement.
{"formula": "ErTi2Ga4", "space_group": "I4/mmm", "property": "shifts of the vibrations at Γ with pressure", "method": {"name": "harmonic modes at Γ, from force constants by displacements in r²SCAN, in cells with 2% less and more volume, with the shape and atoms relaxed, in the same magnetic order", "program": "Our DFT code, with our own scripts for the modes and their slopes", "known_error": "In our only test on a metal, Sb, the slope was nearly twice the measured one, while in 14 insulators without moments, half of 62 measured slopes, all under 10 cm⁻¹ per GPa, were met within 0.4."}, "notes": ["A Grüneisen parameter is −d ln ν/d ln V, and a slope is that times the frequency over the bulk modulus, both at zero pressure and 0 K.", "In our tests, two codes' Grüneisen parameters differed by up to 0.15 for lines above 170 cm⁻¹, and mostly by up to 0.4 for those from 90 to 150, and none under 90 was compared. For a line near 90 cm⁻¹ that pressure softens fast, they were −5.9 and −4.4.", "In our tests on 20 non-magnetic metals in r²SCAN, 1.5 times the k-points along each axis changed the highest line's Grüneisen parameter by 3% or less in 18, and by 10 and 14% in the other two.", "The k-points can move a metal's low modes far: in our tests a denser mesh raised one by half in one metal, and made a large imaginary one real in another.", "Our tests of these vibrations against measurement had no crystal with a partly filled 4f shell in the core.", "The remaining notes are on the crystal's structure and ground state.", "Er is calculated as trivalent, with its 4f electrons held in the core, so their moment and levels are left out. Its PAW file is pslibrary's, regenerated with an added f projector that was set by agreement with VASP.", "r²SCAN can give a metal moments that are too large, or that the real one lacks, and can choose the wrong order."], "caution": "Some of these results are doubtful; see the notes after them.", "values": {"highest_mode_slope_cm-1_per_GPa": 5.1, "highest_mode_gruneisen_parameter": 1.87, "least_gruneisen_parameter_of_modes_from_50_cm-1": 1.16, "modes": [{"frequency_cm-1": 90, "symmetry": "Eg", "allowed_in": "Raman", "gruneisen_parameter": 1.9, "slope_cm-1_per_GPa": 1.7, "kinetic_energy_and_motion": "Ga 86%"}, {"frequency_cm-1": 90, "symmetry": "A2u", "allowed_in": "infrared", "gruneisen_parameter": 2.5, "slope_cm-1_per_GPa": 2.1, "kinetic_energy_and_motion": "Er 69%, Ga 26%"}, {"frequency_cm-1": 109, "symmetry": "B1u", "allowed_in": "neither Raman nor infrared", "gruneisen_parameter": 1.6, "slope_cm-1_per_GPa": 1.6, "kinetic_energy_and_motion": "Ga 100%"}, {"frequency_cm-1": 118, "symmetry": "Eu", "allowed_in": "infrared", "gruneisen_parameter": 1.6, "slope_cm-1_per_GPa": 1.8, "kinetic_energy_and_motion": "Er 50%, Ga 27%, Ti 23%"}, {"frequency_cm-1": 130, "symmetry": "B2g", "allowed_in": "Raman", "gruneisen_parameter": 1.2, "slope_cm-1_per_GPa": 1.5, "kinetic_energy_and_motion": "Ga 100%"}, {"frequency_cm-1": 153, "symmetry": "A2g", "allowed_in": "neither Raman nor infrared", "gruneisen_parameter": 1.9, "slope_cm-1_per_GPa": 2.8, "kinetic_energy_and_motion": "Ga 100%"}, {"frequency_cm-1": 175, "symmetry": "B1g", "allowed_in": "Raman", "gruneisen_parameter": 1.16, "slope_cm-1_per_GPa": 1.9, "kinetic_energy_and_motion": "Ga 61%, Ti 39%"}, {"frequency_cm-1": 187, "symmetry": "Eu", "allowed_in": "infrared", "gruneisen_parameter": 1.39, "slope_cm-1_per_GPa": 2.5, "kinetic_energy_and_motion": "Ga 69%, Er 19%"}, {"frequency_cm-1": 197, "symmetry": "A2u", "allowed_in": "infrared", "gruneisen_parameter": 1.67, "slope_cm-1_per_GPa": 3.2, "kinetic_energy_and_motion": "Ti 77%, Ga 23%"}, {"frequency_cm-1": 197, "symmetry": "A1g", "allowed_in": "Raman", "gruneisen_parameter": 1.38, "slope_cm-1_per_GPa": 2.6, "kinetic_energy_and_motion": "Ga 100%"}, {"frequency_cm-1": 244, "symmetry": "Eg", "allowed_in": "Raman", "gruneisen_parameter": 1.42, "slope_cm-1_per_GPa": 3.4, "kinetic_energy_and_motion": "Ti 86%"}, {"frequency_cm-1": 259, "symmetry": "Eu", "allowed_in": "infrared", "gruneisen_parameter": 1.82, "slope_cm-1_per_GPa": 4.5, "kinetic_energy_and_motion": "Ga 52%, Ti 48%"}, {"frequency_cm-1": 285, "symmetry": "B1g", "allowed_in": "Raman", "gruneisen_parameter": 1.87, "slope_cm-1_per_GPa": 5.1, "kinetic_energy_and_motion": "Ti 61%, Ga 39%"}], "bulk_modulus_GPa": 104, "percent_change_of_axes_for_1_percent_of_volume": {"a": 0.29, "c": 0.42}}, "structure": {"cell": {"a": 6.647, "c": 5.529}, "sites": [["Er", "2a", 0, 0, 0], ["Ti", "4d", 0, 0.5, 0.25], ["Ga", "8h", 0.305, 0.305, 0]], "relaxed_in": "r²SCAN", "starting_structure": "a measured one from the Crystallography Open Database"}, "ground_state": {"method": "r²SCAN", "program": "our DFT code", "energy_above_hull_meV_per_atom": 7, "magnetic_order_without_4f_moments": "antiferromagnetic"}, "notes_on_the_results": {"notes": ["If it's really a metal, free electrons largely hide the infrared lines.", "A separate calculation of its harmonic spectrum, by frozen waves, found no imaginary mode at its own wavevectors."]}, "run_times": {"this_property": ["Our DFT code, r²SCAN relaxation in a fixed cell, 5 runs (14 atoms, 360 k-points, spin-polarised): from 25 s (1 step) to 39 s (3 steps) on 16 vCPUs, summing to 2.6 min.", "Our DFT code, r²SCAN finite-difference Γ-point phonons with their ground state, 3 runs (14 atoms, 360 k-points, spin-polarised): 20 to 26 min each on 16 vCPUs (Intel Xeon), summing to 68 min.", "Together these used 19 vCPU-hours."]}}